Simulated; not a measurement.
{"formula": "BaAg2F8", "space_group": "I-4", "property": "lattice thermal conductivity", "of": {"temperature_K": 600}, "method": {"name": "the phonons' Boltzmann equation with three-phonon, four-phonon and isotope scattering, and wave-like tunnelling between branches, on forces from r²SCAN", "program": "The DFT code, phono3py 4.13 and FourPhonon 1.3, with our own scripts for the force constants", "known_error": "In our tests near 300 K, some in PBEsol, crystals that were too anharmonic for this method or had imaginary modes came out at 0.3 to 4 times the measured value."}, "notes": ["The crystal is taken as perfectly ordered, and any mixing of its elements on one kind of site, as in a solid solution, would usually lower the conductivity, and greatly if their masses differ widely.", "An element's sites are numbered in the order in which the structure lists them.", "Wavevectors q are in the reciprocal axes of the conventional cell.", "The remaining notes are on the crystal's structure and ground state.", "In our tests on oxides and fluorides of Cu or Ag that is beyond divalent, the gap in r²SCAN was typically 45 to 65% narrower than HSE06's, which may itself be too wide."], "caution": "Some of these results are doubtful; see the notes after them.", "values": {"conductivity_W_per_m_K": null}, "structure": {"cell": {"a": 9.769, "c": 7.175}, "sites": [["Ag", "8g", 0.1607, 0.2166, 0.6182], ["Ba", "2a", 0, 0, 0], ["Ba", "2c", 0, 0.5, 0.25], ["F", "8g", 0.0213, 0.827, 0.7011], ["F", "8g", 0.041, 0.7822, 0.2878], ["F", "8g", 0.105, 0.6065, 0.9562], ["F", "8g", 0.1577, 0.2482, 0.025]], "relaxed_in": "r²SCAN", "starting_structure": "a guess, made by putting other elements into another crystal's structure, and relaxing or resizing it with learned potentials"}, "ground_state": {"method": "r²SCAN", "program": "dft", "energy_above_hull_meV_per_atom": 0, "magnetic_order": "none"}, "notes_on_the_results": {"notes": ["The conductivity isn't settled, since at 600 K the calculated widths of its phonons are on average 29.0% of their frequencies, counting none as over 100%, and we trust this perturbation theory only up to 8%. Without four-phonon scattering, whose calculated rates are unsure once they are so high, the mean width would be 13.1%. The fitted force constants give no imaginary phonon.", "The solution itself came to 0.52 W/(m K), as a mean over directions. That and the figures below may be far off, and count as no values. In our tests, crystals that were too anharmonic mostly came out at 0.4 to 0.9 times their measured conductivities, but CuI at 4 times. The force constants were fitted to the forces in 70 randomly displaced supercells, with Born charges found by perturbation theory with r²SCAN.", "By direction, the solution came to 0.61 W/(m K) in the plane of a and b, and 0.35 along c.", "The heat capacity is 2.55 MJ/(m³ K). In displacements as large as classical thermal motion's, the cubic forces are 28% of the harmonic ones. The strongest bonds set that figure, which says little of a loosely held atom. Over all the modes, most of which carry little heat, the phonons' widths are on average 29.0% of their frequencies, and would be 13.1% without four-phonon scattering. Four-phonon collisions make 48% of the scattering of those that carry the heat.", "Half of the heat is carried by phonons below 25 cm⁻¹, and nine tenths below 221, in a spectrum that reaches 637 and whose widest gap runs from 287 to 481. Half is carried by free paths of over 0.71 nm, in modes that hold 0.65% of the heat capacity. Half is carried by phonons that are faster than 1.1 km/s, and half by those that live longer than 0.50 ps. These medians follow whichever modes still carry the heat, so more scattering can raise them.", "By frequency, in steps of 50 cm⁻¹ from zero, the shares of the heat are 69, 10, 5, 3, 7 and 2%, with 3% above 300. By branch, counted from the lowest at each wavevector, the first 6 carry 23, 22, 20, 2, 1 and 1%, and the other 60 together 31%.", "These are the 8 modes with the largest shares of the heat on this mesh of 250 wavevectors, each with its number of equivalent wavevectors, its frequency, speed and lifetime, and their joint share: branch 3 at q = (1/5, 0, 0), ×4, 19 cm⁻¹, 2.6 km/s, 1.2 ps, 6.4%; branch 1 at q = (1/5, 1/5, 0), ×4, 8 cm⁻¹, 1.6 km/s, 2.6 ps, 4.5%; branch 1 at q = (1/5, 0, 1/5), ×8, 14 cm⁻¹, 1.1 km/s, 1.9 ps, 4.2%; branch 2 at q = (1/5, 0, 1/5), ×8, 17 cm⁻¹, 1.5 km/s, 1.1 ps, 4.0%; branch 3 at q = (1/5, 0, 1/5), ×8, 29 cm⁻¹, 2.0 km/s, 0.64 ps, 4.0%; branch 3 at q = (0, 0, 1/5), ×2, 24 cm⁻¹, 2.4 km/s, 1.2 ps, 3.9%; branch 1 at q = (1/5, 0, 0), ×4, 9 cm⁻¹, 1.3 km/s, 3.0 ps, 3.7%; branch 2 at q = (1/5, 0, 0), ×4, 10 cm⁻¹, 1.7 km/s, 1.5 ps, 3.0%. The modes nearest Γ also stand for the longer waves that the mesh misses, so their shares, and those of the lowest frequencies, depend on the mesh. The four-phonon rates are sampled at random, so the lifetime and share of a mode that is scattered mostly that way can be far off.", "It would be 10% higher without four-phonon scattering, the same with one isotope of each element, and the same by relaxation times, which treat every collision as resisting the flow. Tunnelling between modes gives 92% of it, or 0.48 W/(m K), which is left out of the shares of the heat above. In grains of 100 nm, whose walls scatter every phonon, it is 0.52 W/(m K), or 100% as much. That includes 0.48 W/(m K) of tunnelling, which was calculated again with the walls' scattering added to the modes' widths. Of the heat in those grains, tunnelling aside, half is carried below 25 cm⁻¹ and nine tenths below 222, and the lowest three branches carry 64%. With tunnelling, the conductivity within such a grain is 0.61 W/(m K) along a, 0.61 along b and 0.35 along c. Tunnelling isn't calculated again for the mean values without four-phonon scattering and with one isotope of each element, but is held at 0.48 W/(m K).", "By the fitted force constants, the lowest optical mode at Γ is 39 cm⁻¹, with 52% of its kinetic energy on F (16% on F3 and 14% on F4) and 42% on Ag; and the lowest mode of the waves that double the cell, at q = (1/2, 1/2, 0), is 19 cm⁻¹, with 37% of its kinetic energy on F (12% on F3 and 10% on F2), 35% on Ag and 27% on Ba (15% on Ba1 and 12% on Ba2). Under 40 cm⁻¹ the fit can be off by tens of cm⁻¹, and can hide a weak instability. A mode can be low because its atoms are heavy, so these shares needn't show which atom is held most loosely.", "At 600 K its phonons are strongly damped. Heat then also shifts their frequencies, which is left out, and can change the value by a third or more.", "A separate calculation of its harmonic spectrum, by frozen waves, found no imaginary mode at its own wavevectors."]}, "run_times": {"this_property": ["Drawing of randomly displaced supercells: 3 s on 4 vCPUs (Intel Xeon).", "r²SCAN single point, 4 runs (110 atoms, 1 k-point): 23 to 26 s each on 4 vCPUs (Intel Xeon), summing to 98 s.", "r²SCAN single point, 70 runs: from 5 s (88 atoms, 2 k-points) to 28 s (110 atoms, 4 k-points) on 16 vCPUs, summing to 13 min.", "r²SCAN DFPT permittivity and Born charges with their ground state (22 atoms, 45 k-points, further k-points of its own for the field's response): 27 s on 16 vCPUs (Intel Xeon).", "phono3py and FourPhonon, phonon Boltzmann transport with three-phonon scattering and randomly sampled four-phonon processes, after a fit of force constants to given forces (22 atoms, 250 three-phonon q-points): 5.1 min on 16 vCPUs (AMD EPYC).", "Together these used 5.1 vCPU-hours."]}}